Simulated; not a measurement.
{"formula": "BeSO4", "space_group": "I-4", "property": "second-order optical susceptibility", "method": {"name": "r²SCAN perturbation theory to third order, for the electrons at low frequency with the ions held", "program": "The DFT code, with our own scripts for the figures over directions", "known_error": "In our tests on 17 crystals with gaps over 1.5 eV in r²SCAN, a main entry was typically 15% from the one measured with infrared light and at worst 3 times it, in NaNO₂, and small entries were far rougher."}, "notes": ["The response has local fields but no excitons, and keeps r²SCAN's own gap, which is about 7.9 eV on its k-mesh, though a mesh can miss the band edges.", "d is half of χ⁽²⁾, in Voigt's notation with x, y and z along a, b and c. Symmetry, and Kleinman's at low frequency, gives the entries that aren't listed, and all change sign in the inverted crystal.", "A powder's d is Kurtz and Perry's root mean square over orientations, which ignores phase matching. The largest d is a size, without its sign.", "Miller's ratio is the powder's d over the cube of the mean linear susceptibility.", "The remaining notes are on the crystal's structure and ground state.", "The gap in r²SCAN is typically 20 to 30% too narrow, by our tests."], "structure": {"cell": {"a": 4.494, "c": 6.913}, "sites": [["Be", "2a", 0, 0, 0], ["S", "2c", 0, 0.5, 0.25], ["O", "8g", 0.1371, 0.2665, 0.13]], "relaxed_in": "r²SCAN", "starting_structure": "a measured one from the Crystallography Open Database"}, "values": {"powder_d_pm_per_V": 0.57, "largest_d_with_pump_and_harmonic_polarised_alike_pm_per_V": 0.78, "light_polarised_for_that_d": "at θ = 55° from z and φ = 39° from x", "d_pm_per_V": {"d14": 0.66, "d31": 0.14}, "refractive_indices_for_light_polarised": {"across c": 1.528, "along c": 1.536}, "miller_ratio_pm_per_V": 0.236}, "ground_state": {"method": "r²SCAN", "program": "dft", "energy_above_hull_meV_per_atom": 0, "magnetic_order": "none"}, "run_times": {"this_property": ["r²SCAN DFPT Raman tensors and χ⁽²⁾ with their ground state (6 atoms, 4×4×4 k-mesh, further k-points of its own for the field's response): 8 s on 16 vCPUs (AMD EPYC)."]}}